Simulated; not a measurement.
{"formula": "La2Ir4Ga3Sb", "space_group": "P-4m2", "property": "electric field gradients and quadrupole couplings", "method": {"name": "r²SCAN", "program": "dft", "known_error": "These runs use's own PAW data, which differ from the ground state's."}, "notes": ["The gradients are for atoms at rest. Vzz is the tensor's principal value of largest size. A coupling is the size of eQVzz/h, for the isotope's tabulated quadrupole moment Q (Stone, IAEA, INDC(NDS)-0833, 2021). A site's number counts its element's sites in the structure's order.", "Spin–orbit coupling is left out, which can move the gradients at and beside Ir and Sb. In our tests it moved some heavy elements' by next to nothing, and Bi's in Bi₂Se₃ by over half."], "caution": "Some of these results are doubtful; see the notes after them.", "values": {"sites": {"La": {"Vzz_1e21_V_per_m2": 3.09, "asymmetry": 0.24, "isotope": "139La", "quadrupole_coupling_size_MHz": 15.4, "highest_NQR_line_MHz": 3.28}, "Ir1": {"Vzz_1e21_V_per_m2": 28.4, "asymmetry": 0.0, "Vzz_axis": "along c", "isotope": "191Ir", "quadrupole_coupling_size_MHz": 561, "highest_NQR_line_MHz": 280}, "Ir2": {"Vzz_1e21_V_per_m2": 28.5, "asymmetry": 0.0, "Vzz_axis": "along c", "isotope": "191Ir", "quadrupole_coupling_size_MHz": 562, "highest_NQR_line_MHz": 281}, "Ir3": {"Vzz_1e21_V_per_m2": 16.7, "asymmetry": 0.27, "Vzz_axis": "at right angles to c", "isotope": "191Ir", "quadrupole_coupling_size_MHz": 330, "highest_NQR_line_MHz": 167}, "Ga1": {"Vzz_1e21_V_per_m2": -1.98, "asymmetry": 0.0, "isotope": "69Ga", "quadrupole_coupling_size_MHz": 8.17, "highest_NQR_line_MHz": 4.08}, "Ga2": {"Vzz_1e21_V_per_m2": -5.3, "asymmetry": 0.03, "isotope": "69Ga", "quadrupole_coupling_size_MHz": 21.9, "highest_NQR_line_MHz": 11.0}, "Sb": {"Vzz_1e21_V_per_m2": -5.5, "asymmetry": 0.0, "isotope": "121Sb", "quadrupole_coupling_size_MHz": 72.2, "highest_NQR_line_MHz": 21.7}}}, "structure": {"cell": {"a": 4.407, "c": 10.12}, "sites": [["La", "2g", 0, 0.5, 0.2352], ["Ir", "1a", 0, 0, 0], ["Ir", "1b", 0.5, 0.5, 0], ["Ir", "2g", 0, 0.5, 0.6338], ["Ga", "1c", 0.5, 0.5, 0.5], ["Ga", "2g", 0, 0.5, 0.8786], ["Sb", "1d", 0, 0, 0.5]], "relaxed_in": "r²SCAN", "starting_structure": "a calculated one from the Alexandria database"}, "ground_state": {"method": "r²SCAN", "program": "dft", "energy_above_hull_meV_per_atom": 44, "magnetic_order": "none"}, "notes_on_the_results": {"notes": ["By Löwdin's projections in the DFT code, Ir1's d orbitals hold 8.12 electrons, and dxy + dx²−y² − (dxz + dyz)/2 − dz² is −0.23, with z along the axis of Vzz; Ir2's d orbitals hold 8.11 electrons, and dxy + dx²−y² − (dxz + dyz)/2 − dz² is −0.22, with z along the axis of Vzz; Ir3's d orbitals hold 8.21 electrons, and dxy + dx²−y² − (dxz + dyz)/2 − dz² is +0.01, with z along the axis of Vzz. These counts move charge from anions to cations, so they compare only between sites with like neighbours, and to about 0.03 electron. A positive imbalance makes Vzz more positive, but uneven p orbitals, which aren't counted, often outweigh it.", "The gradient at Ir1, Ir2 and Ir3 is less sure than the known error says.", "At La, Ga1, Ga2 and Sb, a coarser mesh of k-points may change the gradient by up to a quarter, or by 0.04 × 10²¹ V/m² where it is small."]}, "run_times": {"this_property": ["r²SCAN single point with electric field gradients (10 atoms, 2,028 k-points): 4.4 min on 4 vCPUs (Intel Xeon).", "r²SCAN single point with electric field gradients on a coarser k-mesh as a check (10 atoms, 968 k-points): 1.9 min on 4 vCPUs (Intel Xeon).", "r²SCAN single point (10 atoms, 432 k-points): 50 s on 4 vCPUs (AMD EPYC).", "Together these used 28 vCPU-minutes."]}}